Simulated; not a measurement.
{"material": "amorphous In₇₁Sn₂₉ oxide", "nominal_atomic_percent": {"In": 26.84, "O": 62.19, "Sn": 10.96}, "how_its_cells_were_made": "The learned potential PET-MAD-S 1.6 cooled 6 melts of about 100 atoms (starting temperature 3400 to 4100 K) at 75 to 260 K/ps, with its pressure corrected to DFT's, to 45% of their starting temperature, and then to 300 K in a few ps. VASP, in r²SCAN+rVV10 without spin, then relaxed each glass's atoms and volume at 0 K. Springs kept the hot anions from pairing. So fast a quench leaves more disorder than a real glass has, and the composition may really crystallise or unmix.", "cell": "Number 5 of 6. One cell's values scatter about the glass's.", "atoms_in_the_cell": {"In": 26, "O": 61, "Sn": 11}, "structure": {"method": "A learned potential's quench, last relaxed in r²SCAN+rVV10 by our DFT code.", "cubic_cell_side_angstrom": 10.818, "positions_angstrom": {"In": [[4.39, 2.72, 4.98], [1.33, 7.19, 3.9], [0.18, 9.94, 1.72], [5.57, 0.94, 9.62], [3.3, 8.07, 1.1], [8.42, 9.33, 10.38], [2.06, 4.71, 6.0], [7.67, 1.05, 1.48], [3.66, 5.16, 2.99], [10.69, 6.56, 0.08], [6.22, 6.51, 0.96], [6.53, 5.74, 4.56], [8.13, 6.44, 8.62], [2.8, 10.56, 10.09], [3.13, 7.88, 6.42], [2.96, 10.41, 3.58], [10.74, 4.11, 8.54], [0.01, 10.1, 5.19], [9.76, 4.15, 5.43], [2.09, 1.67, 7.19], [0.03, 9.6, 8.28], [7.68, 8.94, 6.12], [10.77, 6.93, 7.03], [10.37, 1.43, 10.29], [4.93, 0.01, 6.58], [5.17, 4.24, 7.9]], "O": [[9.75, 8.3, 0.97], [7.89, 2.44, 3.03], [6.81, 7.58, 7.45], [5.91, 9.53, 5.1], [1.22, 4.81, 10.44], [3.16, 1.52, 2.87], [3.08, 6.32, 5.05], [1.76, 7.48, 10.41], [2.2, 9.82, 1.54], [4.4, 9.04, 7.44], [3.77, 1.48, 0.07], [1.43, 5.55, 7.9], [1.47, 8.24, 7.59], [9.16, 2.65, 8.9], [9.34, 5.18, 9.91], [6.95, 7.71, 10.09], [4.11, 6.52, 8.07], [8.47, 2.59, 6.05], [0.79, 10.45, 10.06], [2.41, 3.74, 4.11], [9.46, 0.13, 0.86], [3.72, 0.74, 8.36], [9.79, 8.67, 6.41], [4.36, 9.24, 10.25], [3.3, 0.8, 5.45], [6.61, 10.74, 7.89], [7.45, 4.87, 1.11], [6.6, 5.09, 9.21], [10.52, 8.62, 3.49], [9.74, 7.85, 9.1], [7.98, 10.51, 3.34], [4.4, 6.64, 10.77], [0.33, 5.91, 5.19], [1.2, 2.36, 9.13], [4.32, 8.96, 2.8], [2.29, 6.58, 2.24], [0.56, 3.29, 6.55], [9.18, 10.81, 8.9], [3.45, 3.29, 6.8], [2.0, 8.99, 4.85], [8.36, 4.94, 4.07], [1.03, 2.17, 1.02], [9.04, 2.83, 0.68], [8.62, 0.07, 5.95], [9.9, 5.94, 2.07], [6.27, 2.46, 0.4], [0.63, 0.26, 6.9], [0.68, 0.47, 3.52], [10.48, 3.37, 3.46], [3.65, 4.14, 9.4], [5.4, 6.3, 2.9], [3.43, 3.82, 1.35], [5.71, 0.64, 2.5], [6.0, 1.54, 5.56], [6.58, 2.53, 8.57], [9.37, 5.37, 7.21], [6.88, 10.64, 10.79], [7.79, 7.53, 4.47], [7.2, 8.24, 1.91], [5.56, 4.6, 5.9], [5.19, 3.55, 3.29]], "Sn": [[2.4, 3.1, 10.62], [1.32, 2.37, 3.0], [2.73, 5.97, 9.5], [8.13, 1.32, 7.66], [6.17, 9.54, 3.12], [8.93, 7.58, 2.79], [7.71, 1.33, 4.62], [8.92, 4.09, 2.33], [7.68, 3.69, 10.19], [4.73, 2.28, 1.78], [5.3, 7.99, 8.89]]}}, "density": {"method": "The volume that VASP's r²SCAN+rVV10 gave after the learned potential's quench.", "known_error": "It was 4% from the measured density (root mean square) in 45 oxide glasses and dense films.", "g_per_cm3": 6.91}, "thermal_conductivity": {"method": "Calculated by the harmonic theory of Allen and Feldman, in r²SCAN+rVV10 without spin, by our plane-wave PAW DFT code. That relaxed the cell's atoms again at its volume, to 0.003 eV/Å, and found its force constants by perturbation theory, at 500 eV and Γ. They were interpolated to 4×4×4 wavevectors, with the long-ranged forces of the Born charges. A mode's diffusivity sums its couplings to the others by the heat flux, and we gave that sum's delta function a Gaussian's standard deviation of 1.1 meV, which is four spacings of the lower half of the modes. The modes have Bose–Einstein statistics, and the structure is frozen at every temperature. Anharmonicity, the long free paths of sound waves, any electrons' heat and a film's interfaces are left out.", "known_error": "It usually reads low, and it failed its check on films. For about 55 bulk oxide glasses at room temperature, it gave a median 0.8 of the measured value, and 0.65 to 1.1 for eight in ten. About a quarter of those were measured as diffusivities, which we multiplied by our own heat capacities. For 19 oxide and nitride films the median was 0.8 too, but that range was 0.5 to 1.6, and it predicted the changes between one laboratory's films no better than assuming none. In–Zn and In–Ga–Zn oxides read 0.45 to 0.75, and no oxide of Hf or Zr could be checked. Other temperatures are nearly unchecked, and the cold values can be much lower still, as Si₃N₄'s was at 100 K.", "at_300_k_w_per_m_k": 0.847, "along_x_y_and_z_at_300_k_w_per_m_k": [0.839, 0.811, 0.892], "by_temperature_w_per_m_k": {"100 K": 0.466, "150 K": 0.618, "200 K": 0.724, "250 K": 0.797, "300 K": 0.847, "400 K": 0.908, "500 K": 0.94, "600 K": 0.96}}, "dielectric_response": {"method": "Perturbation theory in r²SCAN+rVV10 by our DFT code, on a shifted 2×2×2 mesh, with the ions' part from the harmonic modes at Γ. One soft mode can dominate that part in a cell.", "known_error": "These weren't themselves checked against measurements. In 356 oxide cells both constants were a median 2% above those of a method in VASP, whose static constant erred by about 25% against measured oxides. That one was 1.6 to 1.8 times too high for five of nine films with much La or Zr, and only 0.4 to 0.6 of the four highest measured constants, those of Nb₂O₅, SrTa₂O₆, LaLuO₃ and a bismuth borate.", "electronic_dielectric_constant": 4.47, "static_dielectric_constant": 17.2, "mean_born_charges_e": {"In": 3.31, "O": -2.15, "Sn": 4.07}}, "notes_on_the_results": {"remarks": ["4 of the 6 melts showed Bragg peaks at first, and ended amorphous only when cooled again, faster."]}, "run_times": ["r²SCAN+rVV10 relaxation, perturbation theory with a field and Allen–Feldman sums in our DFT code (98 atoms): 612 s on 16 vCPUs (AMD EPYC)."]}